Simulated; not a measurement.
{"formula": "C40H20F10O6", "space_group": "P-1", "property": "electric field gradients and quadrupole couplings", "method": {"name": "r²SCAN+rVV10", "program": "dft", "known_error": "In our tests on 74 crystals, 83 quadrupole couplings of various elements lay typically 10% from the measured ones, and within 25% four times in five, though small ones can be far off."}, "notes": ["The gradients are for atoms at rest. Vzz is the tensor's principal value of largest size. A coupling is the size of eQVzz/h, for the isotope's tabulated quadrupole moment Q (Stone, IAEA, INDC(NDS)-0833, 2021). A site's number counts its element's sites in the structure's order.", "Our tests had no ²H. Where water or a CH₃, NH₃ or NH₄ group turns, a measured coupling is an average, and can be far smaller.", "The remaining notes are on the crystal's structure and ground state.", "In a crystal of molecules, the gap in r²SCAN+rVV10 was typically 35 to 45% narrower than by G₀W₀ in our tests."], "caution": "Some of these results are doubtful; see the notes after them.", "values": {"sites": {"C1": {"Vzz_1e21_V_per_m2": 2.1, "asymmetry": 0.66}, "C2": {"Vzz_1e21_V_per_m2": -1.94, "asymmetry": 0.31}, "C3": {"Vzz_1e21_V_per_m2": 2.04, "asymmetry": 0.7}, "C4": {"Vzz_1e21_V_per_m2": -2.3, "asymmetry": 0.49}, "C5": {"Vzz_1e21_V_per_m2": 2.81, "asymmetry": 0.1}, "C6": {"Vzz_1e21_V_per_m2": 3.22, "asymmetry": 0.15}, "C7": {"Vzz_1e21_V_per_m2": -1.61, "asymmetry": 0.73}, "C8": {"Vzz_1e21_V_per_m2": 1.82, "asymmetry": 0.26}, "C9": {"Vzz_1e21_V_per_m2": 3.0, "asymmetry": 0.2}, "C10": {"Vzz_1e21_V_per_m2": -3.55, "asymmetry": 0.02}, "C11": {"Vzz_1e21_V_per_m2": 2.18, "asymmetry": 0.33}, "C12": {"Vzz_1e21_V_per_m2": 4.53, "asymmetry": 0.12}, "C13": {"Vzz_1e21_V_per_m2": -3.24, "asymmetry": 0.92}, "C14": {"Vzz_1e21_V_per_m2": 4.25, "asymmetry": 0.38}, "C15": {"Vzz_1e21_V_per_m2": 3.87, "asymmetry": 0.72}, "C16": {"Vzz_1e21_V_per_m2": 4.27, "asymmetry": 0.5}, "C17": {"Vzz_1e21_V_per_m2": 0.96, "asymmetry": 0.27}, "C18": {"Vzz_1e21_V_per_m2": 4.7, "asymmetry": 0.41}, "C19": {"Vzz_1e21_V_per_m2": 4.25, "asymmetry": 0.38}, "C20": {"Vzz_1e21_V_per_m2": 4.04, "asymmetry": 0.67}, "H1": {"Vzz_1e21_V_per_m2": 2.72, "asymmetry": 0.08, "isotope": "2H", "quadrupole_coupling_size_MHz": 0.188, "highest_NQR_line_MHz": 0.145}, "H2": {"Vzz_1e21_V_per_m2": 2.84, "asymmetry": 0.07, "isotope": "2H", "quadrupole_coupling_size_MHz": 0.196, "highest_NQR_line_MHz": 0.151}, "H3": {"Vzz_1e21_V_per_m2": 2.92, "asymmetry": 0.09, "isotope": "2H", "quadrupole_coupling_size_MHz": 0.202, "highest_NQR_line_MHz": 0.156}, "H4": {"Vzz_1e21_V_per_m2": 2.87, "asymmetry": 0.07, "isotope": "2H", "quadrupole_coupling_size_MHz": 0.198, "highest_NQR_line_MHz": 0.152}, "H5": {"Vzz_1e21_V_per_m2": 2.9, "asymmetry": 0.07, "isotope": "2H", "quadrupole_coupling_size_MHz": 0.201, "highest_NQR_line_MHz": 0.154}, "H6": {"Vzz_1e21_V_per_m2": 2.79, "asymmetry": 0.09, "isotope": "2H", "quadrupole_coupling_size_MHz": 0.193, "highest_NQR_line_MHz": 0.149}, "H7": {"Vzz_1e21_V_per_m2": 2.82, "asymmetry": 0.04, "isotope": "2H", "quadrupole_coupling_size_MHz": 0.195, "highest_NQR_line_MHz": 0.149}, "H8": {"Vzz_1e21_V_per_m2": 2.7, "asymmetry": 0.08, "isotope": "2H", "quadrupole_coupling_size_MHz": 0.186, "highest_NQR_line_MHz": 0.143}, "H9": {"Vzz_1e21_V_per_m2": 2.7, "asymmetry": 0.06, "isotope": "2H", "quadrupole_coupling_size_MHz": 0.187, "highest_NQR_line_MHz": 0.143}, "H10": {"Vzz_1e21_V_per_m2": 2.69, "asymmetry": 0.06, "isotope": "2H", "quadrupole_coupling_size_MHz": 0.186, "highest_NQR_line_MHz": 0.142}, "O1": {"Vzz_1e21_V_per_m2": 16.1, "asymmetry": 0.42, "Vzz_axis": "at 35° to its shortest bond (to C)", "isotope": "17O", "quadrupole_coupling_size_MHz": 9.98, "highest_NQR_line_MHz": 2.9}, "O2": {"Vzz_1e21_V_per_m2": 17.1, "asymmetry": 0.67, "Vzz_axis": "at 31° to its shortest bond (to C)", "isotope": "17O", "quadrupole_coupling_size_MHz": 10.6, "highest_NQR_line_MHz": 2.96}, "O3": {"Vzz_1e21_V_per_m2": -14.6, "asymmetry": 0.04, "Vzz_axis": "at 90° to its shortest bond (to C)", "isotope": "17O", "quadrupole_coupling_size_MHz": 9.05, "highest_NQR_line_MHz": 2.72}, "F1": {"Vzz_1e21_V_per_m2": 29.0, "asymmetry": 0.12}, "F2": {"Vzz_1e21_V_per_m2": 28.6, "asymmetry": 0.16}, "F3": {"Vzz_1e21_V_per_m2": 28.8, "asymmetry": 0.13}, "F4": {"Vzz_1e21_V_per_m2": 29.0, "asymmetry": 0.12}, "F5": {"Vzz_1e21_V_per_m2": 28.5, "asymmetry": 0.15}}}, "structure": {"cell": {"a": 6.726, "b": 7.105, "c": 17.091, "alpha": 91.18, "beta": 89.5, "gamma": 109.56}, "sites": [["C", "2i", 0.0436, 0.1406, 0.0637], ["C", "2i", 0.0916, 0.2683, 0.1303], ["C", "2i", 0.1119, 0.8651, 0.9926], ["C", "2i", 0.1317, 0.3706, 0.1897], ["C", "2i", 0.1617, 0.459, 0.3309], ["C", "2i", 0.1519, 0.0042, 0.0538], ["C", "2i", 0.165, 0.511, 0.2522], ["C", "2i", 0.1839, 0.6009, 0.3904], ["C", "2i", 0.197, 0.7119, 0.2345], ["C", "2i", 0.2094, 0.7985, 0.3716], ["C", "2i", 0.2189, 0.8532, 0.2931], ["C", "2i", 0.2161, 0.8967, 0.5053], ["C", "2i", 0.2496, 0.7392, 0.9902], ["C", "2i", 0.2872, 0.2452, 0.7145], ["C", "2i", 0.3009, 0.278, 0.7949], ["C", "2i", 0.3174, 0.4052, 0.6657], ["C", "2i", 0.3436, 0.4669, 0.8283], ["C", "2i", 0.3509, 0.5027, 0.9147], ["C", "2i", 0.3637, 0.5965, 0.6972], ["C", "2i", 0.3778, 0.6251, 0.7775], ["H", "2i", 0.0646, 0.7845, 0.5201], ["H", "2i", 0.1388, 0.3053, 0.3457], ["H", "2i", 0.1802, 0.5568, 0.4508], ["H", "2i", 0.2045, 0.753, 0.1736], ["H", "2i", 0.2405, 1.007, 0.2794], ["H", "2i", 0.2338, 1.0341, 0.5379], ["H", "2i", 0.2749, 0.0084, 0.0948], ["H", "2i", 0.3442, 0.8418, 0.5201], ["H", "2i", 0.3114, 0.3632, 0.946], ["H", "2i", 0.5064, 0.6, 0.9336], ["O", "2i", 0.1981, 0.6002, 0.933], ["O", "2i", 0.2236, 0.9459, 0.4248], ["O", "2i", 0.3957, 0.7632, 0.0348], ["F", "2i", 0.2395, 0.0608, 0.6846], ["F", "2i", 0.2688, 0.1202, 0.84], ["F", "2i", 0.3034, 0.377, 0.5882], ["F", "2i", 0.3955, 0.7501, 0.6497], ["F", "2i", 0.4264, 0.8111, 0.8065]], "relaxed_in": "r²SCAN+rVV10", "starting_structure": "a measured one from the Crystallography Open Database"}, "ground_state": {"method": "r²SCAN+rVV10", "program": "dft", "energy_above_hull_meV_per_atom": 379, "magnetic_order": "none"}, "notes_on_the_results": {"notes": ["By Löwdin's projections, O1's p orbital along the axis of Vzz holds 1.27 electrons, and the two across it 1.71 each on average; O2's p orbital along the axis of Vzz holds 1.25 electrons, and the two across it 1.73 each on average; O3's p orbital along the axis of Vzz holds 1.81 electrons, and the two across it 1.48 each on average. These counts move charge from anions to cations, so they compare only between sites with like neighbours, and to about 0.03 electron. In our tests such counts followed large changes of a gradient, but not always those of about 10%.", "Where the asymmetry is near 1, Vzz's sign and axis say little.", "The remaining notes are on the crystal's structure and ground state.", "Its volume ends 7% smaller than in the measured structure from which it began. The calculation leaves out thermal and zero-point expansion."]}, "run_times": {"this_property": ["r²SCAN+rVV10 single point with electric field gradients (76 atoms, 60 k-points): 20 s on 16 vCPUs (AMD EPYC).", "r²SCAN+rVV10 single point (76 atoms, 60 k-points): 68 s on 16 vCPUs (Intel Xeon).", "Together these used 23 vCPU-minutes."]}}